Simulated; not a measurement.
{"formula": "Sr6Rh2Pt", "space_group": "P-31m", "property": "electric field gradients and quadrupole couplings", "method": {"name": "r²SCAN", "program": "dft", "known_error": "These runs use's own PAW data, which differ from the ground state's."}, "notes": ["The gradients are for atoms at rest. Vzz is the tensor's principal value of largest size. A coupling is the size of eQVzz/h, for the isotope's tabulated quadrupole moment Q (Stone, IAEA, INDC(NDS)-0833, 2021).", "Spin–orbit coupling is left out, which can move the gradients at and beside Pt. In our tests it moved some heavy elements' by next to nothing, and Bi's in Bi₂Se₃ by over half.", "We haven't compared a gradient at Pt with measurement, so the known error doesn't cover it."], "caution": "Some of these results are doubtful; see the notes after them.", "values": {"sites": {"Sr": {"Vzz_1e21_V_per_m2": 5.08, "asymmetry": 0.93, "isotope": "87Sr", "quadrupole_coupling_size_MHz": 37.4, "highest_NQR_line_MHz": 5.77}, "Rh": {"Vzz_1e21_V_per_m2": -0.25, "asymmetry": 0.0}, "Pt": {"Vzz_1e21_V_per_m2": -0.33, "asymmetry": 0.0, "Vzz_axis": "along c"}}}, "structure": {"cell": {"a": 7.323, "c": 7}, "sites": [["Sr", "6k", 0.3357, 0, 0.2398], ["Rh", "2c", "1/3", "2/3", 0], ["Pt", "1b", 0, 0, 0.5]], "relaxed_in": "r²SCAN", "starting_structure": "a calculated one from the Alexandria database"}, "ground_state": {"method": "r²SCAN", "program": "dft", "energy_above_hull_meV_per_atom": 62, "magnetic_order": "none"}, "notes_on_the_results": {"notes": ["At Pt, a coarser mesh of k-points changes the gradient by 16%.", "By Löwdin's projections in the DFT code, Pt's d orbitals hold 9.25 electrons, and dxy + dx²−y² − (dxz + dyz)/2 − dz² is +0.01, with z along the axis of Vzz. These counts move charge from anions to cations, so they compare only between sites with like neighbours, and to about 0.03 electron. A positive imbalance makes Vzz more positive, but uneven p orbitals, which aren't counted, often outweigh it.", "The gradient at Pt is what is left of large parts that cancel.", "At Sr and Rh, a coarser mesh of k-points may change the gradient by up to a quarter, or by 0.04 × 10²¹ V/m² where it is small.", "Where the asymmetry is near 1, Vzz's sign and axis say little."]}, "run_times": {"this_property": ["r²SCAN single point with electric field gradients (9 atoms, 1,452 k-points): 1.8 min on 4 vCPUs (Intel Xeon).", "r²SCAN single point with electric field gradients on a coarser k-mesh as a check (9 atoms, 9×9×9 k-mesh): 54 s on 4 vCPUs (Intel Xeon).", "r²SCAN single point (9 atoms, 7×7×7 k-mesh): 26 s on 4 vCPUs (AMD EPYC).", "Together these used 13 vCPU-minutes."]}}